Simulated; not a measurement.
{"formula": "Ba2HOAt", "space_group": "C2/m", "property": "refractive index and optical absorption", "method": {"name": "r²SCAN+rVV10 by independent particles, moved to HSE06's gap, without excitons, local fields, phonons or spin–orbit coupling", "program": "dft", "known_error": "In our tests on 54 crystals with direct gaps over 1.2 eV, it missed the refractive index measured below the gap by 3% on average, while Abbe numbers were about a quarter too high, and absorption near the edge was often only half the measured."}, "notes": ["If p, d or f levels of At form a band edge, spin–orbit coupling mixes them, which can brighten a weak or forbidden transition, though not one that parity forbids, and can shrink the spread between polarisations.", "The onsets share the error of HSE06's gap. We have no test against measurement on compounds of Po or At, and in our tests on 56 of Tl, Pb or Bi, HSE06 without spin–orbit coupling missed the measured gap by 0.5 eV on average, and was usually too wide.", "Coordinates of k are in the reciprocal axes of the conventional cell.", "The remaining notes are on the crystal's structure and ground state.", "Nearly all the compounds of At from which the hull is built are copies of like elements' compounds, so a missing competing phase is likelier than usual.", "Spin–orbit coupling, left out unless a result names it, is strong in At. In our r²SCAN tests it raised four astatides' formation energies by 0.2 eV per At atom, lowered KAtF₄'s by as much, and narrowed the astatides' gaps by up to 0.9 eV.", "The gap in r²SCAN+rVV10 is typically 20 to 30% too narrow, by our tests.", "With spin–orbit coupling a gap in r²SCAN+rVV10 is usually too narrow, so it needn't be nearer the real one than the gap without."], "caution": "Some of these results are doubtful; see the notes after them.", "values": {"refractive_index_at_long_wavelengths": 2.0, "electronic_permittivity": 3.99, "refractive_index_at_589_nm": 2.06, "refractive_index_at_589_nm_by_polarisation": {"at 16° from a": 2.04, "at 45° from c": 2.07, "along b": 2.08}, "birefringence_at_long_wavelengths": 0.036, "birefringence_at_589_nm": 0.041, "abbe_number": 21, "onset_of_direct_absorption_at_1_per_μm_eV": 4.25, "onset_above_band_gap_eV": 0.14, "onset_of_direct_absorption_at_10_per_μm_eV": 4.37, "direct_absorption_at_589_nm_per_μm": 0, "efficiency_of_an_ideal_solar_cell_0.5_μm_thick_by_direct_absorption_percent": 0.0}, "structure": {"cell": {"a": 14.202, "b": 4.369, "c": 10.648, "beta": 118.87}, "sites": [["Ba", "4i", 0.0378, 0, 0.3017], ["Ba", "4i", 0.3514, 0, 0.9447], ["O", "4i", 0.4672, 0, 0.8248], ["H", "4i", 0.1511, 0, 0.9292], ["At", "4i", 0.3297, 0, 0.3625]], "relaxed_in": "r²SCAN+rVV10", "starting_structure": "a guess, made by putting other elements into another crystal's structure, with its cell estimated from like compounds, by learned potentials and a fit to DFT's volumes"}, "ground_state": {"method": "r²SCAN+rVV10", "program": "dft", "energy_above_hull_meV_per_atom": 0, "magnetic_order": "none"}, "notes_on_the_results": {"notes": ["Every transition is moved up by 0.61 eV, which makes the least direct gap 4.23 eV, as in HSE06. The band gap in HSE06 is 4.12 eV, and without phonons nothing is absorbed between the two.", "The transition across r²SCAN+rVV10's least direct gap, at a point near k = (0.23, 0.11, −0.11), is weak: its Kane energy 2|p|²/m is 0.13 eV, as a mean over polarisations. The first transition at that point whose mean Kane energy is 1 eV or more lies 1.48 eV higher.", "Some polarisation reaches 1 per μm at 4.24 eV, and at 4.32 eV all of them do, a spread of 0.08 eV. The first polarisation lies along b and the last nearly perpendicular to the bc plane, 90° apart.", "Up to 11 eV, the mean ε₂, smoothed by 0.1 eV, has a peak of 6.7 at 6.8 eV.", "Spin–orbit coupling, which is left out, narrows the least direct gap by 0.55 eV, and may move the onsets by as much."]}, "run_times": {"this_property": ["HSE06 single point with band energies (10 atoms, 24 k-points, bands at 6 k-points): 33 s on 16 vCPUs (Intel Xeon).", "r²SCAN+rVV10 single point with independent-particle optics, 2 runs (10 atoms, 81 k-points): 41 s (1 k-point for the optics, 46 empty bands) and 11 min (72 empty bands, k·p interpolation between the k-points) on 4 vCPUs (Intel Xeon).", "Together these used 56 vCPU-minutes."]}}